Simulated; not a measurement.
{"formula": "Ca2PtO4", "space_group": "Imma", "property": "electric field gradients and quadrupole couplings", "method": {"name": "r²SCAN", "program": "dft", "known_error": "In our tests on 74 crystals, 83 quadrupole couplings of various elements lay typically 10% from the measured ones, and within 25% four times in five, though small ones can be far off."}, "notes": ["The gradients are for atoms at rest. Vzz is the tensor's principal value of largest size. A coupling is the size of eQVzz/h, for the isotope's tabulated quadrupole moment Q (Stone, IAEA, INDC(NDS)-0833, 2021). A site's number counts its element's sites in the structure's order.", "Spin–orbit coupling is left out, which can move the gradients at and beside Pt. In our tests it moved some heavy elements' by next to nothing, and Bi's in Bi₂Se₃ by over half.", "The remaining notes are on the crystal's structure and ground state.", "In our tests on compounds of Rh, Ir, Pd, Pt or Au with oxygen or a halogen, the gap in r²SCAN was typically 30 to 50% narrower than HSE06's, which may itself be too wide."], "caution": "The crystal's structure or ground state is in some doubt; see the notes after the results.", "structure": {"cell": {"a": 6.401, "b": 6.583, "c": 9.351}, "sites": [["Ca", "4a", 0, 0, 0], ["Ca", "4e", 0, 0.25, 0.6105], ["Pt", "4c", 0.25, 0.25, 0.25], ["O", "8h", 0, 0.0512, 0.2529], ["O", "8i", 0.24, 0.25, 0.0324]], "relaxed_in": "r²SCAN", "starting_structure": "a guess, made by putting other elements into another crystal's structure, and relaxing or resizing it with learned potentials"}, "values": {"sites": {"Ca1": {"Vzz_1e21_V_per_m2": 5.89, "asymmetry": 0.52, "isotope": "43Ca", "quadrupole_coupling_size_MHz": 5.81, "highest_NQR_line_MHz": 1.21}, "Ca2": {"Vzz_1e21_V_per_m2": -0.79, "asymmetry": 0.13, "isotope": "43Ca", "quadrupole_coupling_size_MHz": 0.78, "highest_NQR_line_MHz": 0.167}, "Pt": {"Vzz_1e21_V_per_m2": null}, "O1": {"Vzz_1e21_V_per_m2": -14.1, "asymmetry": 0.5, "Vzz_axis": "along c", "isotope": "17O", "quadrupole_coupling_size_MHz": 8.74, "highest_NQR_line_MHz": 2.51}, "O2": {"Vzz_1e21_V_per_m2": 13.4, "asymmetry": 0.12, "Vzz_axis": "along c (towards a neighbouring Pt)", "isotope": "17O", "quadrupole_coupling_size_MHz": 8.29, "highest_NQR_line_MHz": 2.48}}}, "ground_state": {"method": "r²SCAN", "program": "dft", "energy_above_hull_meV_per_atom": 94, "magnetic_order": "none"}, "notes_on_the_results": {"notes": ["In 10²¹ V/m², Vzz comes out as −24.8 (asymmetry 0.15) at Pt. That isn't given as a value, since it's what is left of large parts that cancel, on which our codes have disagreed.", "By Löwdin's projections, O1's p orbital along the axis of Vzz holds 1.86 electrons, and the two across it 1.55 each on average; O2's p orbital along the axis of Vzz holds 1.48 electrons, and the two across it 1.77 each on average. These counts move charge from anions to cations, so they compare only between sites with like neighbours, and to about 0.03 electron. In our tests such counts followed large changes of a gradient, but not always those of about 10%.", "The remaining notes are on the crystal's structure and ground state.", "The crystal lies 94 meV per atom above another structure of this formula, one from OQMD in space group Pbam."]}, "run_times": {"this_property": ["r²SCAN single point with electric field gradients (14 atoms, 192 k-points): 17 s on 4 vCPUs (Intel Xeon).", "r²SCAN single point (14 atoms, 192 k-points): 20 s on 4 vCPUs (Intel Xeon).", "Together these used 2.5 vCPU-minutes."]}}